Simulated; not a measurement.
{"formula": "Ti2Ni2Al", "space_group": "P4/mbm", "property": "relaxed structure and formation energy", "method": {"name": "r²SCAN", "program": "dft", "known_error": "On alloys and other crystals with few anions or none in our tests, it missed measured formation enthalpies by 0.05 eV per atom and volumes by 1.5% on average. Its competing phases and elements may have used any of our builds. Put on one zero, their energies agreed within 0.13 meV per atom in nine of ten, but about one magnetic run in fifty ended in another state."}, "notes": ["A learned potential took the relaxation's first steps, and DFT finished it. No distortion of lower symmetry was looked for, except any that an order of spins or orbitals brings, so the crystal may be unstable against one.", "The hull is built from a list of measured and predicted phases of these elements, in the same method. Most of those were relaxed by a learned potential and then loosely by DFT, which in a few left the potential's cell as it was.", "In our tests the cohesive energies of 22 transition metals missed by 0.4 eV per atom on average, and a compound carries its elements' errors in proportion.", "The states at the Fermi level are averaged over about 0.1 eV.", "The formation energy is relative to ω-Ti (lower in r²SCAN than its usual form), ferromagnetic fcc Ni and fcc Al."], "structure": {"cell": {"a": 6.746, "c": 3.029}, "sites": [["Ti", "4g", 0.1694, 0.6694, 0], ["Ni", "4h", 0.3712, 0.8712, 0.5], ["Al", "2b", 0, 0, 0.5]], "relaxed_in": "r²SCAN", "before_relaxation": {"source": "a calculated one from the Alexandria database", "space_group": "P4/mbm", "cell": {"a": 6.784, "c": 3.062}, "sites": [["Ti", "4g", 0.1691, 0.6691, 0], ["Ni", "4h", 0.3712, 0.8712, 0.5], ["Al", "2b", 0, 0, 0.5]]}}, "values": {"formation_energy_eV_per_atom": -0.527, "energy_above_hull_meV_per_atom": 0, "cohesive_energy_eV_per_atom": 4.98, "band_gap_eV": 0.0, "states_at_fermi_level_per_eV_per_atom": 0.54, "unenhanced_sommerfeld_coefficient_mJ_per_K2_per_mol_of_atoms": 1.27, "density_g_per_cm3": 5.79, "volume_Å3_per_atom": 13.78, "magnetic_order": "none", "dimensions_of_bonding": 3, "is_polar": false, "nearest_neighbours_Å": {"Ti–Ni": 2.45, "Ni–Al": 2.65}, "neighbours": {"Ti": "6 Ni (2 at 2.45 and 4 at 2.53 Å), 4 Al at 2.93 Å and 2 Ti at 3.03 Å", "Ni": "6 Ti (2 at 2.45 and 4 at 2.53 Å), 1 Ni at 2.46 Å and 2 Al at 2.65 Å", "Al": "4 Ni at 2.65 Å, 8 Ti at 2.93 Å and 2 Al at 3.03 Å"}, "lowest_mixture_of_other_formulas": [{"formula": "Ni2TiAl", "space_group": "Fm-3m", "share_of_atoms": 0.533, "formation_energy_eV_per_atom": -0.636, "structure_is_from": "the Materials Project"}, {"formula": "Ti5Ni4Al", "space_group": "P4/m", "share_of_atoms": 0.333, "formation_energy_eV_per_atom": -0.428, "structure_is_by_analogy": true}, {"formula": "Ti3Al", "space_group": "P6_3/mmc", "share_of_atoms": 0.133, "formation_energy_eV_per_atom": -0.296, "structure_is_from": "the Materials Project"}], "energy_above_that_mixture_meV_per_atom": -6}, "notes_on_the_results": {"notes": ["Another structure of this formula, one built by analogy with a form of Ti₂Ni₂In, in space group P4_2/mnm, lies 3 meV per atom below the crystal, which counts as a tie, and has nearly the same volume.", "No lower state came from starting with parallel or opposed spins."]}, "run_times": {"relaxation_and_ground_state": ["The learned potential PET-OMat, first guess at the structure, which DFT may not use (10 atoms): 8 s on 4 vCPUs (Intel Xeon).", "r²SCAN single point, 12 runs: from 9 s (10 atoms, 320 k-points, light settings) to 50 s (20 atoms, 128 k-points, spin-polarised, light settings) on 4 vCPUs (Intel Xeon), summing to 5.6 min.", "r²SCAN single point (20 atoms, 160 k-points, spin-polarised, light settings): 8 s on 16 vCPUs (AMD EPYC).", "r²SCAN relaxation (10 atoms, 256 k-points, 5 steps): 38 s on 4 vCPUs (Intel Xeon).", "r²SCAN single point with band energies (10 atoms, 288 k-points, bands at 178 k-points): 8 s on 16 vCPUs (AMD EPYC).", "Together these used 30 vCPU-minutes."]}}